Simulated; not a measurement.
{"formula": "ZnCrSnS4", "space_group": "Imma", "property": "electric field gradients and quadrupole couplings", "method": {"name": "r²SCAN", "program": "dft", "known_error": "In our tests on 74 crystals, none a known magnet or with a U, 83 quadrupole couplings lay typically 10% from the measured ones, but small ones can be far off, and in four salts with nearly degenerate d orbitals Fe's Mössbauer splittings were mostly 1.6 to 3 times too large."}, "notes": ["The gradients are for atoms at rest. Vzz is the tensor's principal value of largest size. A coupling is the size of eQVzz/h, for the isotope's tabulated quadrupole moment Q (Stone, IAEA, INDC(NDS)-0833, 2021). A site's number counts its element's sites in the structure's order.", "Spin–orbit coupling is left out, which can move the gradients at and beside Sn. In our tests it moved some heavy elements' by next to nothing, and Bi's in Bi₂Se₃ by over half.", "The gradients are those of the magnetic state, whose order, uneven filling of the orbitals or slight distortion can give a site a gradient or an asymmetry that the structure's symmetry forbids. Where it makes a site's atoms differ, the largest is given. An NQR line leaves out the hyperfine field of that order, which would split it.", "The remaining notes are on the crystal's structure and ground state.", "Without a U, r²SCAN can turn an insulating sulfide or selenide with moments into a metal, as r²SCAN did GaV₄S₈ in our tests, though most such metals had no gap in HSE06 either.", "r²SCAN can give a metal moments that are too large, or that the real one lacks, and can choose the wrong order."], "caution": "Some of these results are doubtful; see the notes after them.", "values": {"sites": {"Zn": {"Vzz_1e21_V_per_m2": 1.57, "asymmetry": 0.25, "Vzz_axis": "along a", "isotope": "67Zn", "quadrupole_coupling_size_MHz": 4.63, "highest_NQR_line_MHz": 1.37}, "Cr": {"Vzz_1e21_V_per_m2": -0.64, "asymmetry": 0.98, "isotope": "53Cr", "quadrupole_coupling_size_MHz": 2.32, "highest_NQR_line_MHz": 1.34}, "Sn": {"Vzz_1e21_V_per_m2": -1.74, "asymmetry": 0.34}, "S1": {"Vzz_1e21_V_per_m2": 3.59, "asymmetry": 0.97, "isotope": "33S", "quadrupole_coupling_size_MHz": 6.02, "highest_NQR_line_MHz": 3.45}, "S2": {"Vzz_1e21_V_per_m2": 3.23, "asymmetry": 0.12, "isotope": "33S", "quadrupole_coupling_size_MHz": 5.42, "highest_NQR_line_MHz": 2.71}}}, "structure": {"cell": {"a": 7.296, "b": 7.351, "c": 10.427}, "sites": [["Zn", "4e", 0, 0.25, 0.628], ["Cr", "4c", 0.25, 0.25, 0.25], ["Sn", "4a", 0, 0, 0], ["S", "8h", 0, 0.0238, 0.2505], ["S", "8i", 0.2459, 0.25, 0.4812]], "relaxed_in": "r²SCAN", "starting_structure": "a calculated one from the Alexandria database"}, "ground_state": {"method": "r²SCAN", "program": "dft", "energy_above_hull_meV_per_atom": 99, "magnetic_order": "ferromagnetic"}, "notes_on_the_results": {"notes": ["At Cr, Sn, S1 and S2, a coarser mesh of k-points may change the gradient by up to a quarter, or by 0.04 × 10²¹ V/m² where it is small.", "Where the asymmetry is near 1, Vzz's sign and axis say little."]}, "run_times": {"this_property": ["r²SCAN single point with electric field gradients, 2 runs (14 atoms, spin-polarised): 35 s (300 k-points) and 58 s (9×9×9 k-mesh) on 16 vCPUs (AMD EPYC)."]}}